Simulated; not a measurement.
{"series": "Asymmetric high-angle grain boundaries in NiSi2 (fluorite)", "what_changes": "the misorientation and the plane, drawn at random from those that fit a small cell, and not from a real film's", "about": "These values are gathered from the members' own records, and the series may have further members that aren't given here. A pair of members is compared in the methods that have both. The methods disagree on it if two put it in opposite orders, each by more than any stated margin, and it's otherwise too close to tell if one is within that margin. Signs are counted likewise. A percentage is null where the mean size is within the margin. Agreement between methods doesn't show that they're right.", "quantities": [{"quantity": "the specific resistance at 300 K, in fΩ m²", "methods_and_checks": ["Plane-wave DFT, of one flat boundary in a small repeat, which r²SCAN relaxed from learned potentials' proposals. A resistance is from the Landauer transmission, and leaves out the perfect crystals' ballistic one. We found no usable measurement of the resistance of a boundary or fault in such a compound. On elemental metals' clean boundaries this method missed its lab check, as in earlier studies, since real polycrystals resisted up to several times as much. These energies haven't been compared with measurements."], "members": [{"member": "asymmetric 21.8° boundary (1 -5 3)/(1 -17 5) (Σ21)", "r²SCAN": 3.25, "PBEsol": 2.66, "LAK": 3.67}, {"member": "asymmetric 22.6° boundary (13 -11 3)/(7 13 -9) (Σ13)", "note": "In r²SCAN another form, within 0.03 J/m² of this one, resists 7% more.", "r²SCAN": 2.84, "PBEsol": 2.39, "LAK": 3.17}, {"member": "asymmetric 27.8° boundary (2 -8 7)/(-10 4 1) (Σ13)", "note": "In PBEsol: a crystal's potential in the slab strays from its bulk's by over 0.15 eV somewhere, so the slab may be too short.", "r²SCAN": 4.12, "PBEsol": 3.45, "LAK": 4.64}, {"member": "asymmetric 41.0° boundary (1 -11 7)/(3 -3 1) (Σ57)", "r²SCAN": 3.7, "PBEsol": 3.03, "LAK": 4.21}, {"member": "asymmetric 43.1° boundary (3 -15 5)/(13 -9 3) (Σ37)", "note": "In r²SCAN another form, within 0.05 J/m² of this one, resists 9% less.", "r²SCAN": 3.76, "PBEsol": 3.14, "LAK": 4.18}, {"member": "asymmetric 43.2° boundary (5 -8 4)/(-10 -2 1) (Σ35)", "note": "In r²SCAN another form, within 0.04 J/m² of this one, resists 8% less.", "r²SCAN": 4.71, "PBEsol": 3.91, "LAK": 5.25}, {"member": "asymmetric 44.4° boundary (1 -11 5)/(-1 -1 1) (Σ21)", "note": "In PBEsol: a crystal's potential in the slab strays from its bulk's by over 0.15 eV somewhere, so the slab may be too short.", "r²SCAN": 4.18, "PBEsol": 3.42, "LAK": 4.74}, {"member": "asymmetric 48.2° boundary (5 -7 1)/(-1 -1 1) (Σ15)", "note": "In r²SCAN another form, within 0.02 J/m² of this one, resists 10% less.", "r²SCAN": 3.97, "PBEsol": 3.18, "LAK": 4.48}, {"member": "asymmetric 50.1° boundary (2 -3 0)/(-2 8 -7) (Σ39)", "note": "Fewer than two of the independent searches ended on a form that r²SCAN puts within 0.03 J/m² of this one, so a lower one may well exist. The disturbed atoms spread over 11 Å, which leaves on average only 5 Å of undisturbed crystal between one boundary and the next, so thicker grains may give other values. In r²SCAN, PBEsol and LAK: a crystal's potential in the slab strays from its bulk's by over 0.15 eV somewhere, so the slab may be too short.", "r²SCAN": 3.86, "PBEsol": 3.19, "LAK": 4.25}, {"member": "asymmetric 51.7° boundary (6 -8 5)/(2 0 -1) (Σ25)", "r²SCAN": 3.09, "PBEsol": 2.59, "LAK": 3.44}, {"member": "asymmetric 52.2° boundary (5 -11 3)/(-5 -9 7) (Σ31)", "note": "In PBEsol: a crystal's potential in the slab strays from its bulk's by over 0.15 eV somewhere, so the slab may be too short.", "r²SCAN": 3.77, "PBEsol": 3.15, "LAK": 4.19}, {"member": "asymmetric 61.9° boundary (1 -5 5)/(-7 -1 1) (Σ17)", "note": "In PBEsol: a crystal's potential in the slab strays from its bulk's by over 0.15 eV somewhere, so the slab may be too short.", "r²SCAN": 3.83, "PBEsol": 3.1, "LAK": 4.23}], "agreement": {"margin": 0.2, "all methods": {"on_each_member's_sign": {"agree": 12, "disagree": 0}, "on_each_pair's_order": {"agree": 47, "disagree": 0, "too_close_to_tell": 19}}, "PBEsol against r²SCAN": {"on_each_member's_sign": {"agree": 12, "disagree": 0}, "on_each_pair's_order": {"agree": 47, "disagree": 0, "too_close_to_tell": 19}, "mean_difference": -0.656, "mean_absolute_difference_as_percent_of_the_mean_size": 17.5, "mean_absolute_difference_in_changes_between_members_as_percent_of_their_mean_size": 21.9}, "LAK against r²SCAN": {"on_each_member's_sign": {"agree": 12, "disagree": 0}, "on_each_pair's_order": {"agree": 50, "disagree": 0, "too_close_to_tell": 16}, "mean_difference": 0.448, "mean_absolute_difference_as_percent_of_the_mean_size": 11.9, "mean_absolute_difference_in_changes_between_members_as_percent_of_their_mean_size": 15.6}}}, {"quantity": "the energy, in J/m²", "methods_and_checks": ["Plane-wave DFT, of one flat boundary in a small repeat, which r²SCAN relaxed from learned potentials' proposals. A resistance is from the Landauer transmission, and leaves out the perfect crystals' ballistic one. We found no usable measurement of the resistance of a boundary or fault in such a compound. On elemental metals' clean boundaries this method missed its lab check, as in earlier studies, since real polycrystals resisted up to several times as much. These energies haven't been compared with measurements."], "members": [{"member": "asymmetric 21.8° boundary (1 -5 3)/(1 -17 5) (Σ21)", "r²SCAN": 1.04, "PBEsol": 1.02, "RPBE": 0.88}, {"member": "asymmetric 22.6° boundary (13 -11 3)/(7 13 -9) (Σ13)", "note": "In r²SCAN another form, within 0.03 J/m² of this one, resists 7% more.", "r²SCAN": 1.0, "PBEsol": 0.97, "RPBE": 0.85}, {"member": "asymmetric 27.8° boundary (2 -8 7)/(-10 4 1) (Σ13)", "note": "In PBEsol: a crystal's potential in the slab strays from its bulk's by over 0.15 eV somewhere, so the slab may be too short.", "r²SCAN": 1.08, "PBEsol": 1.1, "RPBE": 0.93}, {"member": "asymmetric 41.0° boundary (1 -11 7)/(3 -3 1) (Σ57)", "r²SCAN": 0.93, "PBEsol": 0.98, "RPBE": 0.82}, {"member": "asymmetric 43.1° boundary (3 -15 5)/(13 -9 3) (Σ37)", "note": "In r²SCAN another form, within 0.05 J/m² of this one, resists 9% less.", "r²SCAN": 1.03, "PBEsol": 0.96, "RPBE": 0.85}, {"member": "asymmetric 43.2° boundary (5 -8 4)/(-10 -2 1) (Σ35)", "note": "In r²SCAN another form, within 0.04 J/m² of this one, resists 8% less.", "r²SCAN": 1.11, "PBEsol": 1.12, "RPBE": 0.95}, {"member": "asymmetric 44.4° boundary (1 -11 5)/(-1 -1 1) (Σ21)", "note": "In PBEsol: a crystal's potential in the slab strays from its bulk's by over 0.15 eV somewhere, so the slab may be too short.", "r²SCAN": 1.02, "PBEsol": 1.05, "RPBE": 0.88}, {"member": "asymmetric 48.2° boundary (5 -7 1)/(-1 -1 1) (Σ15)", "note": "In r²SCAN another form, within 0.02 J/m² of this one, resists 10% less.", "r²SCAN": 0.95, "PBEsol": 0.95, "RPBE": 0.81}, {"member": "asymmetric 50.1° boundary (2 -3 0)/(-2 8 -7) (Σ39)", "note": "Fewer than two of the independent searches ended on a form that r²SCAN puts within 0.03 J/m² of this one, so a lower one may well exist. The disturbed atoms spread over 11 Å, which leaves on average only 5 Å of undisturbed crystal between one boundary and the next, so thicker grains may give other values. In r²SCAN, PBEsol and LAK: a crystal's potential in the slab strays from its bulk's by over 0.15 eV somewhere, so the slab may be too short.", "r²SCAN": 1.06, "PBEsol": 1.07, "RPBE": 0.91}, {"member": "asymmetric 51.7° boundary (6 -8 5)/(2 0 -1) (Σ25)", "r²SCAN": 1.08, "PBEsol": 1.05, "RPBE": 0.91}, {"member": "asymmetric 52.2° boundary (5 -11 3)/(-5 -9 7) (Σ31)", "note": "In PBEsol: a crystal's potential in the slab strays from its bulk's by over 0.15 eV somewhere, so the slab may be too short.", "r²SCAN": 0.95, "PBEsol": 0.94, "RPBE": 0.81}, {"member": "asymmetric 61.9° boundary (1 -5 5)/(-7 -1 1) (Σ17)", "note": "In PBEsol: a crystal's potential in the slab strays from its bulk's by over 0.15 eV somewhere, so the slab may be too short.", "r²SCAN": 0.85, "PBEsol": 0.78, "RPBE": 0.7}], "agreement": {"margin": 0.03, "all methods": {"on_each_member's_sign": {"agree": 12, "disagree": 0}, "on_each_pair's_order": {"agree": 41, "disagree": 0, "too_close_to_tell": 25}}, "PBEsol against r²SCAN": {"on_each_member's_sign": {"agree": 12, "disagree": 0}, "on_each_pair's_order": {"agree": 42, "disagree": 0, "too_close_to_tell": 24}, "mean_difference": -0.00917, "mean_absolute_difference_as_percent_of_the_mean_size": 2.9, "mean_absolute_difference_in_changes_between_members_as_percent_of_their_mean_size": 49.5}, "RPBE against r²SCAN": {"on_each_member's_sign": {"agree": 12, "disagree": 0}, "on_each_pair's_order": {"agree": 45, "disagree": 0, "too_close_to_tell": 21}, "mean_difference": -0.15, "mean_absolute_difference_as_percent_of_the_mean_size": 14.9, "mean_absolute_difference_in_changes_between_members_as_percent_of_their_mean_size": 22.1}}}]}